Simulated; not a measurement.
{"material": "amorphous Nd₀.₇P₀.₃O₁.₈ on GaN", "family": "amorphous insulators on GaN and silicon carbide", "design": {"channel": "GaN", "host": "Nd", "guest": "P", "share": 0.3, "nitrogen": 0}, "what": "one periodic stack of amorphous Nd₀.₇P₀.₃O₁.₈ and GaN(0001), with two interfaces", "formula": "Ga120Nd25H18N120O74P11", "method": "Quenched from the melt with the learned potential PET-MAD, and partly relaxed in r²SCAN (our DFT code) with the channel's inner planes held. The barriers use this stack's line-up, HSE06 edges for the channel, and dielectric-dependent PBE0 edges for the vibrating glass. The channel is two mirrored halves, whose backs are capped with hydrogen and face each other across a gap.", "check_against_measurements": {"summary": "Barriers for holes were compared with 18 photoemission values from three groups, mostly of simple oxides on GaN. A change of insulator within one group's values was 0.63 eV off, against 1.03 eV for predicting no change, but among the metal oxides alone it was hardly better than predicting no change. Barriers for electrons failed the same check (1.6 eV off, no better than no change), and oxynitrides, the interface's own dipole and the other properties are unchecked.", "properties": {"barrier for holes": {"bar": "missed, with an error in a change of 0.63 eV, where 0.5 was allowed and predicting no change gives 1.03", "least_change_taken_as_resolved": "0.65 eV"}}, "failed": {"barrier for electrons": "an error in a change of 1.63 eV, against a bar of 0.50 and 1.60 for predicting no change"}}, "known_limit": "Against 12 measured cases on GaN and SiC, ten of this method's conduction edges were within about 0.8 eV, as often high as low. MgO's was about 3 eV too low, and that of an oxide of Al and Ti 1.5 eV too high. So a change in the barrier for electrons between insulators was no better than predicting none. Where our DFT code holds a lanthanide's 4f shell in the core, it uses pslibrary's PAW files with an added f projector. That projector was set by agreement with VASP, so a repeat in VASP isn't wholly independent.", "caveats": ["The learned potential treated Nd as La. DFT has Nd with its 4f shell in the core, so the edges leave out any 4f levels.", "By our own rule, a cell is partly crystallised if its cations' strongest Bragg peak is over half a perfect crystal's. Glassy ones have 0.15 to 0.4 of it, and some lie between.", "The hybrid's gaps of these glasses can miss those of real films by about 2 eV either way. Silica's is 9.9 eV against a measured 8.9 (Afanas'ev and Stesmans, 2000), and MgO's barriers on GaN are 2.3 eV for holes and 0.1 for electrons, against a measured 1.2 and 2.8 (Supardan and colleagues, 2019)."], "quench_ps": 14.1, "partly_crystallised": false, "strongest_bragg_peak_of_the_cations": 0.27, "barriers_ev": {"electrons": 2.388, "holes": 0.816}, "r2scan_gap_at_one_k_point_ev": 2.293, "largest_force_left_ev_angstrom": 0.243, "structure_from_learned_potential": {"lattice_angstrom": [[9.567, 5.524, 0.0], [-9.567, 5.524, 0.0], [0.0, 0.0, 47.055]], "sites_fractional": [["Ga", 0.9938, 0.4883, 0.5998], ["Ga", 0.151, 0.8217, 0.5972], ["Ga", 0.9995, 0.9994, 0.5835], ["Ga", 0.1701, 0.3382, 0.5959], ["Ga", 0.337, 0.6655, 0.5947], ["Ga", 0.3234, 0.1565, 0.597], ["Ga", 0.5037, 0.4966, 0.5952], ["Ga", 0.6655, 0.827, 0.5959], ["Ga", 0.5033, 0.9999, 0.6023], ["Ga", 0.6627, 0.3288, 0.5987], ["Ga", 0.8564, 0.6731, 0.5969], ["Ga", 0.8371, 0.1634, 0.5959], ["N", 0.1638, 0.6593, 0.5849], ["N", 0.3289, 0.9889, 0.5856], ["N", 0.1661, 0.169, 0.5809], ["N", 0.3386, 0.5003, 0.5816], ["N", 0.5026, 0.8357, 0.5836], ["N", 0.4941, 0.325, 0.5837], ["N", 0.678, 0.6646, 0.584], ["N", 0.828, 0.9928, 0.5813], ["N", 0.667, 0.1635, 0.5842], ["N", 0.832, 0.4962, 0.5843], ["N", 0.0024, 0.8362, 0.5781], ["N", 0.0007, 0.3304, 0.5821], ["Ga", 0.1656, 0.6647, 0.542], ["Ga", 0.3334, 0.9978, 0.5427], ["Ga", 0.1704, 0.1708, 0.5394], ["Ga", 0.3341, 0.5001, 0.5406], ["Ga", 0.5001, 0.835, 0.5417], ["Ga", 0.5, 0.3322, 0.5416], ["Ga", 0.669, 0.6665, 0.5416], ["Ga", 0.8293, 0.9995, 0.5393], ["Ga", 0.6656, 0.166, 0.5424], ["Ga", 0.8329, 0.4984, 0.5421], ["Ga", 0.0001, 0.8306, 0.5379], ["Ga", 0.0001, 0.3336, 0.5412], ["N", 0.0, 0.5, 0.5275], ["N", 0.1667, 0.8333, 0.5275], ["N", 0.0, 0.0, 0.5275], ["N", 0.1667, 0.3333, 0.5275], ["N", 0.3333, 0.6667, 0.5275], ["N", 0.3333, 0.1667, 0.5275], ["N", 0.5, 0.5, 0.5275], ["N", 0.6667, 0.8333, 0.5275], ["N", 0.5, 0.0, 0.5275], ["N", 0.6667, 0.3333, 0.5275], ["N", 0.8333, 0.6667, 0.5275], ["N", 0.8333, 0.1667, 0.5275], ["Ga", 0.0, 0.5, 0.4859], ["Ga", 0.1667, 0.8333, 0.4859], ["Ga", 0.0, 0.0, 0.4859], ["Ga", 0.1667, 0.3333, 0.4859], ["Ga", 0.3333, 0.6667, 0.4859], ["Ga", 0.3333, 0.1667, 0.4859], ["Ga", 0.5, 0.5, 0.4859], ["Ga", 0.6667, 0.8333, 0.4859], ["Ga", 0.5, 0.0, 0.4859], ["Ga", 0.6667, 0.3333, 0.4859], ["Ga", 0.8333, 0.6667, 0.4859], ["Ga", 0.8333, 0.1667, 0.4859], ["N", 0.1667, 0.6667, 0.4723], ["N", 0.3333, 1.0, 0.4723], ["N", 0.1667, 0.1667, 0.4723], ["N", 0.3333, 0.5, 0.4723], ["N", 0.5, 0.8333, 0.4723], ["N", 0.5, 0.3333, 0.4723], ["N", 0.6667, 0.6667, 0.4723], ["N", 0.8333, 1.0, 0.4723], ["N", 0.6667, 0.1667, 0.4723], ["N", 0.8333, 0.5, 0.4723], ["N", 0.0, 0.8333, 0.4723], ["N", 1.0, 0.3333, 0.4723], ["Ga", 0.1667, 0.6667, 0.4307], ["Ga", 0.3333, 1.0, 0.4307], ["Ga", 0.1667, 0.1667, 0.4307], ["Ga", 0.3333, 0.5, 0.4307], ["Ga", 0.5, 0.8333, 0.4307], ["Ga", 0.5, 0.3333, 0.4307], ["Ga", 0.6667, 0.6667, 0.4307], ["Ga", 0.8333, 1.0, 0.4307], ["Ga", 0.6667, 0.1667, 0.4307], ["Ga", 0.8333, 0.5, 0.4307], ["Ga", 0.0, 0.8333, 0.4307], ["Ga", 1.0, 0.3333, 0.4307], ["N", 0.0, 0.5, 0.4171], ["N", 0.1667, 0.8333, 0.4171], ["N", 0.0, 0.0, 0.4171], ["N", 0.1667, 0.3333, 0.4171], ["N", 0.3333, 0.6667, 0.4171], ["N", 0.3333, 0.1667, 0.4171], ["N", 0.5, 0.5, 0.4171], ["N", 0.6667, 0.8333, 0.4171], ["N", 0.5, 0.0, 0.4171], ["N", 0.6667, 0.3333, 0.4171], ["N", 0.8333, 0.6667, 0.4171], ["N", 0.8333, 0.1667, 0.4171], ["Ga", 0.0, 0.5, 0.3755], ["Ga", 0.1667, 0.8333, 0.3755], ["Ga", 0.0, 0.0, 0.3755], ["Ga", 0.1667, 0.3333, 0.3755], ["Ga", 0.3333, 0.6667, 0.3755], ["Ga", 0.3333, 0.1667, 0.3755], ["Ga", 0.5, 0.5, 0.3755], ["Ga", 0.6667, 0.8333, 0.3755], ["Ga", 0.5, 0.0, 0.3755], ["Ga", 0.6667, 0.3333, 0.3755], ["Ga", 0.8333, 0.6667, 0.3755], ["Ga", 0.8333, 0.1667, 0.3755], ["N", 0.1667, 0.6667, 0.3619], ["N", 0.3333, 1.0, 0.3619], ["N", 0.1667, 0.1667, 0.3619], ["N", 0.3333, 0.5, 0.3619], ["N", 0.5, 0.8333, 0.3619], ["N", 0.5, 0.3333, 0.3619], ["N", 0.6667, 0.6667, 0.3619], ["N", 0.8333, 1.0, 0.3619], ["N", 0.6667, 0.1667, 0.3619], ["N", 0.8333, 0.5, 0.3619], ["N", 0.0, 0.8333, 0.3619], ["N", 1.0, 0.3333, 0.3619], ["H", 0.3333, 1.0, 0.3402], ["H", 0.1667, 0.1667, 0.3402], ["H", 0.3333, 0.5, 0.3402], ["H", 0.5, 0.8333, 0.3402], ["H", 0.6667, 0.6667, 0.3402], ["H", 0.6667, 0.1667, 0.3402], ["H", 0.8333, 0.5, 0.3402], ["H", 0.0, 0.8333, 0.3402], ["H", 1.0, 0.3333, 0.3402], ["Ga", 0.0027, 0.5007, 0.0028], ["Ga", 0.1641, 0.8317, 0.0002], ["Ga", 0.0006, 0.9986, 0.0033], ["Ga", 0.1655, 0.3297, 0.0026], ["Ga", 0.3333, 0.6675, 1.0], ["Ga", 0.3323, 0.1656, 0.9972], ["Ga", 0.4956, 0.4957, 0.9987], ["Ga", 0.6699, 0.8362, 0.0003], ["Ga", 0.498, 0.0015, 0.9965], ["Ga", 0.6694, 0.3338, 0.0007], ["Ga", 0.8361, 0.6628, 0.0026], ["Ga", 0.8347, 0.1653, 0.0022], ["N", 0.1685, 0.6669, 0.0141], ["N", 0.3342, 0.0007, 0.0126], ["N", 0.1699, 0.1658, 0.0146], ["N", 0.3317, 0.4997, 0.0131], ["N", 0.5003, 0.8354, 0.0121], ["N", 0.501, 0.3319, 0.0124], ["N", 0.666, 0.6639, 0.0123], ["N", 0.8337, 0.0001, 0.0153], ["N", 0.6664, 0.165, 0.0123], ["N", 0.8339, 0.497, 0.0154], ["N", 0.9971, 0.8311, 0.0148], ["N", 0.0, 0.3327, 0.0146], ["Ga", 0.1676, 0.6675, 0.0555], ["Ga", 0.3342, 0.0008, 0.0542], ["Ga", 0.1683, 0.1665, 0.0557], ["Ga", 0.3337, 0.5006, 0.0552], ["Ga", 0.5, 0.8345, 0.0544], ["Ga", 0.4995, 0.3327, 0.0545], ["Ga", 0.6661, 0.6661, 0.0548], ["Ga", 0.8331, 0.9997, 0.0562], ["Ga", 0.6657, 0.1657, 0.0548], ["Ga", 0.8329, 0.4992, 0.0564], ["Ga", 0.0001, 0.833, 0.056], ["Ga", 1.0, 0.3331, 0.0561], ["N", 0.0, 0.5, 0.0688], ["N", 0.1667, 0.8333, 0.0688], ["N", 0.0, 0.0, 0.0688], ["N", 0.1667, 0.3333, 0.0688], ["N", 0.3333, 0.6667, 0.0688], ["N", 0.3333, 0.1667, 0.0688], ["N", 0.5, 0.5, 0.0688], ["N", 0.6667, 0.8333, 0.0688], ["N", 0.5, 0.0, 0.0688], ["N", 0.6667, 0.3333, 0.0688], ["N", 0.8333, 0.6667, 0.0688], ["N", 0.8333, 0.1667, 0.0688], ["Ga", 0.0, 0.5, 0.1104], ["Ga", 0.1667, 0.8333, 0.1104], ["Ga", 0.0, 0.0, 0.1104], ["Ga", 0.1667, 0.3333, 0.1104], ["Ga", 0.3333, 0.6667, 0.1104], ["Ga", 0.3333, 0.1667, 0.1104], ["Ga", 0.5, 0.5, 0.1104], ["Ga", 0.6667, 0.8333, 0.1104], ["Ga", 0.5, 0.0, 0.1104], ["Ga", 0.6667, 0.3333, 0.1104], ["Ga", 0.8333, 0.6667, 0.1104], ["Ga", 0.8333, 0.1667, 0.1104], ["N", 0.1667, 0.6667, 0.124], ["N", 0.3333, 1.0, 0.124], ["N", 0.1667, 0.1667, 0.124], ["N", 0.3333, 0.5, 0.124], ["N", 0.5, 0.8333, 0.124], ["N", 0.5, 0.3333, 0.124], ["N", 0.6667, 0.6667, 0.124], ["N", 0.8333, 1.0, 0.124], ["N", 0.6667, 0.1667, 0.124], ["N", 0.8333, 0.5, 0.124], ["N", 0.0, 0.8333, 0.124], ["N", 1.0, 0.3333, 0.124], ["Ga", 0.1667, 0.6667, 0.1656], ["Ga", 0.3333, 1.0, 0.1656], ["Ga", 0.1667, 0.1667, 0.1656], ["Ga", 0.3333, 0.5, 0.1656], ["Ga", 0.5, 0.8333, 0.1656], ["Ga", 0.5, 0.3333, 0.1656], ["Ga", 0.6667, 0.6667, 0.1656], ["Ga", 0.8333, 1.0, 0.1656], ["Ga", 0.6667, 0.1667, 0.1656], ["Ga", 0.8333, 0.5, 0.1656], ["Ga", 0.0, 0.8333, 0.1656], ["Ga", 1.0, 0.3333, 0.1656], ["N", 0.0, 0.5, 0.1792], ["N", 0.1667, 0.8333, 0.1792], ["N", 0.0, 0.0, 0.1792], ["N", 0.1667, 0.3333, 0.1792], ["N", 0.3333, 0.6667, 0.1792], ["N", 0.3333, 0.1667, 0.1792], ["N", 0.5, 0.5, 0.1792], ["N", 0.6667, 0.8333, 0.1792], ["N", 0.5, 0.0, 0.1792], ["N", 0.6667, 0.3333, 0.1792], ["N", 0.8333, 0.6667, 0.1792], ["N", 0.8333, 0.1667, 0.1792], ["Ga", 0.0, 0.5, 0.2208], ["Ga", 0.1667, 0.8333, 0.2208], ["Ga", 0.0, 0.0, 0.2208], ["Ga", 0.1667, 0.3333, 0.2208], ["Ga", 0.3333, 0.6667, 0.2208], ["Ga", 0.3333, 0.1667, 0.2208], ["Ga", 0.5, 0.5, 0.2208], ["Ga", 0.6667, 0.8333, 0.2208], ["Ga", 0.5, 0.0, 0.2208], ["Ga", 0.6667, 0.3333, 0.2208], ["Ga", 0.8333, 0.6667, 0.2208], ["Ga", 0.8333, 0.1667, 0.2208], ["N", 0.1667, 0.6667, 0.2344], ["N", 0.3333, 1.0, 0.2344], ["N", 0.1667, 0.1667, 0.2344], ["N", 0.3333, 0.5, 0.2344], ["N", 0.5, 0.8333, 0.2344], ["N", 0.5, 0.3333, 0.2344], ["N", 0.6667, 0.6667, 0.2344], ["N", 0.8333, 1.0, 0.2344], ["N", 0.6667, 0.1667, 0.2344], ["N", 0.8333, 0.5, 0.2344], ["N", 0.0, 0.8333, 0.2344], ["N", 1.0, 0.3333, 0.2344], ["H", 0.3333, 1.0, 0.2561], ["H", 0.1667, 0.1667, 0.2561], ["H", 0.3333, 0.5, 0.2561], ["H", 0.5, 0.8333, 0.2561], ["H", 0.6667, 0.6667, 0.2561], ["H", 0.6667, 0.1667, 0.2561], ["H", 0.8333, 0.5, 0.2561], ["H", 0.0, 0.8333, 0.2561], ["H", 1.0, 0.3333, 0.2561], ["O", 0.2988, 0.9725, 0.6836], ["O", 0.54, 0.5592, 0.8481], ["Nd", 0.3131, 0.8219, 0.7844], ["Nd", 0.0237, 0.04, 0.7935], ["O", 0.1726, 0.419, 0.8309], ["Nd", 0.671, 0.6631, 0.9354], ["O", 0.4768, 0.4919, 0.9599], ["P", 0.2967, 0.0733, 0.7561], ["O", 0.5079, 0.2625, 0.8224], ["O", 0.3929, 0.2052, 0.8996], ["O", 0.7107, 0.2243, 0.8134], ["P", 0.8116, 0.4422, 0.7141], ["O", 0.1484, 0.9742, 0.8906], ["O", 0.0234, 0.1948, 0.6922], ["O", 0.8208, 0.0426, 0.7623], ["O", 0.4953, 0.7363, 0.9206], ["O", 0.8542, 0.1268, 0.6334], ["O", 0.9632, 0.9099, 0.6801], ["O", 0.5061, 0.0214, 0.9568], ["Nd", 0.4007, 0.387, 0.7941], ["O", 0.3965, 0.2326, 0.7547], ["O", 0.8398, 0.621, 0.9623], ["O", 0.8031, 0.769, 0.8948], ["O", 0.3837, 0.5215, 0.7496], ["O", 0.3173, 0.6708, 0.9602], ["Nd", 0.0432, 0.1024, 0.6502], ["O", 0.173, 0.2494, 0.7764], ["Nd", 0.6349, 0.0118, 0.8462], ["Nd", 0.9549, 0.9903, 0.8809], ["P", 0.8551, 0.4963, 0.9503], ["O", 0.4559, 0.6301, 0.8061], ["O", 0.2465, 0.0203, 0.7871], ["O", 0.6954, 0.3322, 0.8598], ["Nd", 0.8812, 0.9593, 0.7193], ["O", 0.1743, 0.3338, 0.6344], ["O", 0.5085, 0.051, 0.8805], ["O", 0.5092, 0.5226, 0.6352], ["Nd", 0.3235, 0.3358, 0.9252], ["Nd", 0.7598, 0.5874, 0.8675], ["O", 0.747, 0.4736, 0.8165], ["O", 0.6646, 0.369, 0.7003], ["O", 0.5987, 0.4719, 0.9042], ["P", 0.1417, 0.2811, 0.8449], ["O", 0.7542, 0.0211, 0.8842], ["Nd", 0.5753, 0.5381, 0.7145], ["Nd", 0.2717, 0.9625, 0.9312], ["O", 0.9678, 0.4407, 0.6373], ["O", 0.9814, 0.496, 0.9632], ["Nd", 0.612, 0.2706, 0.9084], ["P", 0.081, 0.7599, 0.8342], ["Nd", 0.3233, 0.0783, 0.8584], ["P", 0.9987, 0.1548, 0.9522], ["P", 0.2903, 0.5891, 0.7434], ["O", 0.6571, 0.0726, 0.7066], ["Nd", 0.6405, 0.784, 0.7722], ["Nd", 0.2021, 0.278, 0.7273], ["Nd", 0.4417, 0.8747, 0.6857], ["O", 0.3714, 0.6526, 0.6341], ["P", 0.5286, 0.6796, 0.8353], ["O", 0.4919, 0.6519, 0.6779], ["Nd", 0.204, 0.5781, 0.8694], ["O", 0.0053, 0.1504, 0.9204], ["O", 0.6739, 0.7729, 0.7243], ["O", 0.8646, 0.1588, 0.9616], ["O", 0.2628, 0.1216, 0.6339], ["O", 0.2795, 0.7485, 0.9112], ["O", 0.0175, 0.6419, 0.8566], ["O", 0.9937, 0.1546, 0.8381], ["O", 0.2192, 0.6963, 0.6769], ["O", 0.3781, 0.9997, 0.7469], ["O", 0.2428, 0.231, 0.8342], ["Nd", 0.4302, 0.1974, 0.6679], ["O", 0.2641, 0.5223, 0.9152], ["O", 0.3277, 0.1735, 0.9584], ["O", 0.6932, 0.8534, 0.9618], ["O", 0.1628, 0.0346, 0.7387], ["O", 0.0076, 0.7405, 0.6264], ["O", 0.5218, 0.0114, 0.6415], ["O", 0.3893, 0.7451, 0.7366], ["O", 0.4417, 0.7263, 0.8534], ["O", 0.2059, 0.5852, 0.7694], ["O", 0.243, 0.8342, 0.8385], ["O", 0.8572, 0.6001, 0.7177], ["O", 0.8016, 0.3848, 0.7446], ["Nd", 0.0724, 0.7791, 0.6765], ["Nd", 0.6675, 0.1236, 0.7544], ["O", 0.6348, 0.3074, 0.6371], ["O", 0.9132, 0.4228, 0.6956], ["O", 0.6753, 0.8097, 0.8304], ["O", 0.7163, 0.36, 0.9602], ["O", 0.8564, 0.4954, 0.9181], ["Nd", 0.7615, 0.2246, 0.6622], ["Nd", 0.1437, 0.4709, 0.6682], ["Nd", 0.6539, 0.9814, 0.9288], ["O", 0.6361, 0.7882, 0.6355], ["O", 0.0227, 0.8604, 0.8368], ["O", 0.1947, 0.4978, 0.7195], ["O", 0.1287, 0.2916, 0.9629], ["O", 0.1616, 0.3107, 0.8769], ["Nd", 0.8505, 0.6038, 0.7726], ["O", 0.3778, 0.3418, 0.6961], ["O", 0.1365, 0.8276, 0.963], ["O", 0.0565, 0.7002, 0.804], ["P", 0.3393, 0.6709, 0.9282], ["P", 0.5045, 0.6527, 0.6458], ["P", 0.6659, 0.3211, 0.8271], ["O", 0.6252, 0.5484, 0.7663], ["O", 0.9986, 0.0251, 0.9641], ["O", 0.8799, 0.8265, 0.7706], ["O", 0.5425, 0.9338, 0.7904]]}, "structure_after_r2scan": {"lattice_angstrom": [[9.567, 5.524, 0.0], [-9.567, 5.524, 0.0], [0.0, 0.0, 47.055]], "sites_fractional": [["Ga", 0.9918, 0.4895, 0.5997], ["Ga", 0.1516, 0.8238, 0.5974], ["Ga", 0.9995, 0.0011, 0.5855], ["Ga", 0.1705, 0.3431, 0.5967], ["Ga", 0.3366, 0.6678, 0.5948], ["Ga", 0.3256, 0.1623, 0.5991], ["Ga", 0.5034, 0.4999, 0.5959], ["Ga", 0.6648, 0.8289, 0.5959], ["Ga", 0.5045, 0.0021, 0.602], ["Ga", 0.6616, 0.3313, 0.5994], ["Ga", 0.8564, 0.6756, 0.5972], ["Ga", 0.8391, 0.1655, 0.597], ["N", 0.1633, 0.661, 0.5848], ["N", 0.3293, 0.9936, 0.5862], ["N", 0.166, 0.1712, 0.5822], ["N", 0.3394, 0.5031, 0.5816], ["N", 0.5022, 0.8374, 0.5831], ["N", 0.4945, 0.3288, 0.5839], ["N", 0.6777, 0.6667, 0.584], ["N", 0.8282, 0.9945, 0.5817], ["N", 0.6692, 0.1672, 0.5846], ["N", 0.831, 0.4986, 0.5842], ["N", 0.0029, 0.8386, 0.5783], ["N", 0.0006, 0.3322, 0.582], ["Ga", 0.1654, 0.665, 0.5422], ["Ga", 0.3334, 0.9987, 0.5433], ["Ga", 0.1702, 0.1708, 0.5404], ["Ga", 0.3342, 0.5003, 0.5408], ["Ga", 0.5, 0.8353, 0.5417], ["Ga", 0.4998, 0.3327, 0.5421], ["Ga", 0.6689, 0.6666, 0.5419], ["Ga", 0.8297, 0.9997, 0.5399], ["Ga", 0.6663, 0.1667, 0.5428], ["Ga", 0.8326, 0.4988, 0.5424], ["Ga", 0.0001, 0.8315, 0.5383], ["Ga", 0.0, 0.3337, 0.5415], ["N", 0.0, 0.5, 0.5275], ["N", 0.1667, 0.8333, 0.5275], ["N", 0.0, 0.0, 0.5275], ["N", 0.1667, 0.3333, 0.5275], ["N", 0.3333, 0.6667, 0.5275], ["N", 0.3333, 0.1667, 0.5275], ["N", 0.5, 0.5, 0.5275], ["N", 0.6667, 0.8333, 0.5275], ["N", 0.5, 0.0, 0.5275], ["N", 0.6667, 0.3333, 0.5275], ["N", 0.8333, 0.6667, 0.5275], ["N", 0.8333, 0.1667, 0.5275], ["Ga", 0.0, 0.5, 0.4859], ["Ga", 0.1667, 0.8333, 0.4859], ["Ga", 0.0, 0.0, 0.4859], ["Ga", 0.1667, 0.3333, 0.4859], ["Ga", 0.3333, 0.6667, 0.4859], ["Ga", 0.3333, 0.1667, 0.4859], ["Ga", 0.5, 0.5, 0.4859], ["Ga", 0.6667, 0.8333, 0.4859], ["Ga", 0.5, 0.0, 0.4859], ["Ga", 0.6667, 0.3333, 0.4859], ["Ga", 0.8333, 0.6667, 0.4859], ["Ga", 0.8333, 0.1667, 0.4859], ["N", 0.1667, 0.6667, 0.4723], ["N", 0.3333, 1.0, 0.4723], ["N", 0.1667, 0.1667, 0.4723], ["N", 0.3333, 0.5, 0.4723], ["N", 0.5, 0.8333, 0.4723], ["N", 0.5, 0.3333, 0.4723], ["N", 0.6667, 0.6667, 0.4723], ["N", 0.8333, 1.0, 0.4723], ["N", 0.6667, 0.1667, 0.4723], ["N", 0.8333, 0.5, 0.4723], ["N", 0.0, 0.8333, 0.4723], ["N", 1.0, 0.3333, 0.4723], ["Ga", 0.1667, 0.6667, 0.4307], ["Ga", 0.3333, 1.0, 0.4307], ["Ga", 0.1667, 0.1667, 0.4307], ["Ga", 0.3333, 0.5, 0.4307], ["Ga", 0.5, 0.8333, 0.4307], ["Ga", 0.5, 0.3333, 0.4307], ["Ga", 0.6667, 0.6667, 0.4307], ["Ga", 0.8333, 1.0, 0.4307], ["Ga", 0.6667, 0.1667, 0.4307], ["Ga", 0.8333, 0.5, 0.4307], ["Ga", 0.0, 0.8333, 0.4307], ["Ga", 1.0, 0.3333, 0.4307], ["N", 0.0, 0.5, 0.4171], ["N", 0.1667, 0.8333, 0.4171], ["N", 0.0, 0.0, 0.4171], ["N", 0.1667, 0.3333, 0.4171], ["N", 0.3333, 0.6667, 0.4171], ["N", 0.3333, 0.1667, 0.4171], ["N", 0.5, 0.5, 0.4171], ["N", 0.6667, 0.8333, 0.4171], ["N", 0.5, 0.0, 0.4171], ["N", 0.6667, 0.3333, 0.4171], ["N", 0.8333, 0.6667, 0.4171], ["N", 0.8333, 0.1667, 0.4171], ["Ga", 0.0, 0.5, 0.3755], ["Ga", 0.1667, 0.8333, 0.3755], ["Ga", 0.0, 0.0, 0.3755], ["Ga", 0.1667, 0.3333, 0.3755], ["Ga", 0.3333, 0.6667, 0.3755], ["Ga", 0.3333, 0.1667, 0.3755], ["Ga", 0.5, 0.5, 0.3755], ["Ga", 0.6667, 0.8333, 0.3755], ["Ga", 0.5, 0.0, 0.3755], ["Ga", 0.6667, 0.3333, 0.3755], ["Ga", 0.8333, 0.6667, 0.3755], ["Ga", 0.8333, 0.1667, 0.3755], ["N", 0.1667, 0.6667, 0.3619], ["N", 0.3333, 1.0, 0.3619], ["N", 0.1667, 0.1667, 0.3619], ["N", 0.3333, 0.5, 0.3619], ["N", 0.5, 0.8333, 0.3619], ["N", 0.5, 0.3333, 0.3619], ["N", 0.6667, 0.6667, 0.3619], ["N", 0.8333, 1.0, 0.3619], ["N", 0.6667, 0.1667, 0.3619], ["N", 0.8333, 0.5, 0.3619], ["N", 0.0, 0.8333, 0.3619], ["N", 1.0, 0.3333, 0.3619], ["H", 0.3333, 1.0, 0.3402], ["H", 0.1667, 0.1667, 0.3402], ["H", 0.3333, 0.5, 0.3402], ["H", 0.5, 0.8333, 0.3402], ["H", 0.6667, 0.6667, 0.3402], ["H", 0.6667, 0.1667, 0.3402], ["H", 0.8333, 0.5, 0.3402], ["H", 0.0, 0.8333, 0.3402], ["H", 1.0, 0.3333, 0.3402], ["Ga", 0.0021, 0.5018, 0.0021], ["Ga", 0.1653, 0.8338, 0.9988], ["Ga", 0.0007, 1.0, 0.0029], ["Ga", 0.1658, 0.3309, 0.0012], ["Ga", 0.3337, 0.6681, 0.9981], ["Ga", 0.3313, 0.1669, 0.9971], ["Ga", 0.4987, 0.4982, 0.9973], ["Ga", 0.6716, 0.8358, 0.9991], ["Ga", 0.4989, 0.0017, 0.9952], ["Ga", 0.6682, 0.3337, 0.9999], ["Ga", 0.8352, 0.6641, 0.0023], ["Ga", 0.8342, 0.1661, 0.0028], ["N", 0.1695, 0.6679, 0.0133], ["N", 0.3358, 0.0021, 0.0121], ["N", 0.169, 0.1678, 0.0145], ["N", 0.3326, 0.5003, 0.012], ["N", 0.501, 0.8351, 0.0112], ["N", 0.5011, 0.3333, 0.0121], ["N", 0.666, 0.6646, 0.0126], ["N", 0.8334, 0.0001, 0.0153], ["N", 0.6656, 0.1655, 0.0123], ["N", 0.8333, 0.4975, 0.0152], ["N", 0.9979, 0.8324, 0.0143], ["N", 0.0015, 0.3347, 0.0142], ["Ga", 0.168, 0.6677, 0.0549], ["Ga", 0.3345, 0.001, 0.0538], ["Ga", 0.1681, 0.1671, 0.0555], ["Ga", 0.3337, 0.5007, 0.0544], ["Ga", 0.5, 0.8344, 0.0537], ["Ga", 0.4996, 0.3332, 0.0541], ["Ga", 0.6659, 0.6662, 0.0546], ["Ga", 0.8328, 0.9992, 0.056], ["Ga", 0.665, 0.1658, 0.0546], ["Ga", 0.8328, 0.4992, 0.056], ["Ga", 0.0003, 0.8332, 0.0556], ["Ga", 0.0006, 0.3337, 0.0557], ["N", 0.0, 0.5, 0.0688], ["N", 0.1667, 0.8333, 0.0688], ["N", 0.0, 0.0, 0.0688], ["N", 0.1667, 0.3333, 0.0688], ["N", 0.3333, 0.6667, 0.0688], ["N", 0.3333, 0.1667, 0.0688], ["N", 0.5, 0.5, 0.0688], ["N", 0.6667, 0.8333, 0.0688], ["N", 0.5, 0.0, 0.0688], ["N", 0.6667, 0.3333, 0.0688], ["N", 0.8333, 0.6667, 0.0688], ["N", 0.8333, 0.1667, 0.0688], ["Ga", 0.0, 0.5, 0.1104], ["Ga", 0.1667, 0.8333, 0.1104], ["Ga", 0.0, 0.0, 0.1104], ["Ga", 0.1667, 0.3333, 0.1104], ["Ga", 0.3333, 0.6667, 0.1104], ["Ga", 0.3333, 0.1667, 0.1104], ["Ga", 0.5, 0.5, 0.1104], ["Ga", 0.6667, 0.8333, 0.1104], ["Ga", 0.5, 0.0, 0.1104], ["Ga", 0.6667, 0.3333, 0.1104], ["Ga", 0.8333, 0.6667, 0.1104], ["Ga", 0.8333, 0.1667, 0.1104], ["N", 0.1667, 0.6667, 0.124], ["N", 0.3333, 1.0, 0.124], ["N", 0.1667, 0.1667, 0.124], ["N", 0.3333, 0.5, 0.124], ["N", 0.5, 0.8333, 0.124], ["N", 0.5, 0.3333, 0.124], ["N", 0.6667, 0.6667, 0.124], ["N", 0.8333, 1.0, 0.124], ["N", 0.6667, 0.1667, 0.124], ["N", 0.8333, 0.5, 0.124], ["N", 0.0, 0.8333, 0.124], ["N", 1.0, 0.3333, 0.124], ["Ga", 0.1667, 0.6667, 0.1656], ["Ga", 0.3333, 1.0, 0.1656], ["Ga", 0.1667, 0.1667, 0.1656], ["Ga", 0.3333, 0.5, 0.1656], ["Ga", 0.5, 0.8333, 0.1656], ["Ga", 0.5, 0.3333, 0.1656], ["Ga", 0.6667, 0.6667, 0.1656], ["Ga", 0.8333, 1.0, 0.1656], ["Ga", 0.6667, 0.1667, 0.1656], ["Ga", 0.8333, 0.5, 0.1656], ["Ga", 0.0, 0.8333, 0.1656], ["Ga", 1.0, 0.3333, 0.1656], ["N", 0.0, 0.5, 0.1792], ["N", 0.1667, 0.8333, 0.1792], ["N", 0.0, 0.0, 0.1792], ["N", 0.1667, 0.3333, 0.1792], ["N", 0.3333, 0.6667, 0.1792], ["N", 0.3333, 0.1667, 0.1792], ["N", 0.5, 0.5, 0.1792], ["N", 0.6667, 0.8333, 0.1792], ["N", 0.5, 0.0, 0.1792], ["N", 0.6667, 0.3333, 0.1792], ["N", 0.8333, 0.6667, 0.1792], ["N", 0.8333, 0.1667, 0.1792], ["Ga", 0.0, 0.5, 0.2208], ["Ga", 0.1667, 0.8333, 0.2208], ["Ga", 0.0, 0.0, 0.2208], ["Ga", 0.1667, 0.3333, 0.2208], ["Ga", 0.3333, 0.6667, 0.2208], ["Ga", 0.3333, 0.1667, 0.2208], ["Ga", 0.5, 0.5, 0.2208], ["Ga", 0.6667, 0.8333, 0.2208], ["Ga", 0.5, 0.0, 0.2208], ["Ga", 0.6667, 0.3333, 0.2208], ["Ga", 0.8333, 0.6667, 0.2208], ["Ga", 0.8333, 0.1667, 0.2208], ["N", 0.1667, 0.6667, 0.2344], ["N", 0.3333, 1.0, 0.2344], ["N", 0.1667, 0.1667, 0.2344], ["N", 0.3333, 0.5, 0.2344], ["N", 0.5, 0.8333, 0.2344], ["N", 0.5, 0.3333, 0.2344], ["N", 0.6667, 0.6667, 0.2344], ["N", 0.8333, 1.0, 0.2344], ["N", 0.6667, 0.1667, 0.2344], ["N", 0.8333, 0.5, 0.2344], ["N", 0.0, 0.8333, 0.2344], ["N", 1.0, 0.3333, 0.2344], ["H", 0.3333, 1.0, 0.2561], ["H", 0.1667, 0.1667, 0.2561], ["H", 0.3333, 0.5, 0.2561], ["H", 0.5, 0.8333, 0.2561], ["H", 0.6667, 0.6667, 0.2561], ["H", 0.6667, 0.1667, 0.2561], ["H", 0.8333, 0.5, 0.2561], ["H", 0.0, 0.8333, 0.2561], ["H", 1.0, 0.3333, 0.2561], ["O", 0.2963, 0.9863, 0.6836], ["O", 0.5248, 0.5816, 0.842], ["Nd", 0.3223, 0.8566, 0.7824], ["Nd", 0.0507, 0.0797, 0.7944], ["O", 0.1711, 0.438, 0.8476], ["Nd", 0.6807, 0.6665, 0.9324], ["O", 0.49, 0.4983, 0.9586], ["P", 0.3078, 0.1121, 0.7572], ["O", 0.5187, 0.3085, 0.8234], ["O", 0.4025, 0.2069, 0.9034], ["O", 0.7105, 0.252, 0.8117], ["P", 0.8227, 0.4736, 0.7131], ["O", 0.1516, 0.9781, 0.8917], ["O", 0.032, 0.2181, 0.6948], ["O", 0.8077, 0.0676, 0.7557], ["O", 0.5081, 0.7447, 0.9206], ["O", 0.863, 0.134, 0.6344], ["O", 0.9737, 0.9337, 0.6799], ["O", 0.5104, 0.0164, 0.9555], ["Nd", 0.4161, 0.428, 0.7926], ["O", 0.4112, 0.2701, 0.7561], ["O", 0.8313, 0.6205, 0.9624], ["O", 0.8016, 0.7836, 0.8924], ["O", 0.3869, 0.5522, 0.7476], ["O", 0.3173, 0.6586, 0.9582], ["Nd", 0.0587, 0.1323, 0.6535], ["O", 0.1853, 0.2905, 0.7763], ["Nd", 0.6437, 0.0397, 0.8419], ["Nd", 0.9619, 0.0059, 0.8806], ["P", 0.8477, 0.4959, 0.9502], ["O", 0.451, 0.6677, 0.8013], ["O", 0.2569, 0.0563, 0.788], ["O", 0.7238, 0.3846, 0.8568], ["Nd", 0.9076, 0.9807, 0.7217], ["O", 0.1765, 0.3582, 0.6349], ["O", 0.5152, 0.0976, 0.8689], ["O", 0.5065, 0.5293, 0.6356], ["Nd", 0.3346, 0.3442, 0.9253], ["Nd", 0.735, 0.6098, 0.8614], ["O", 0.7561, 0.5067, 0.8119], ["O", 0.6805, 0.4328, 0.6992], ["O", 0.5936, 0.4844, 0.8989], ["P", 0.1565, 0.2932, 0.8497], ["O", 0.7462, 0.0355, 0.883], ["Nd", 0.5737, 0.5663, 0.7146], ["Nd", 0.2804, 0.9791, 0.9306], ["O", 0.9553, 0.441, 0.6369], ["O", 0.9755, 0.4972, 0.9628], ["Nd", 0.6288, 0.2942, 0.9009], ["P", 0.087, 0.8042, 0.8315], ["Nd", 0.3195, 0.1113, 0.8585], ["P", 0.9936, 0.1566, 0.952], ["P", 0.2946, 0.6218, 0.7418], ["O", 0.6222, 0.1146, 0.7019], ["Nd", 0.6525, 0.8256, 0.769], ["Nd", 0.2109, 0.3152, 0.7277], ["Nd", 0.4365, 0.8889, 0.6831], ["O", 0.37, 0.6603, 0.6339], ["P", 0.5234, 0.7106, 0.8305], ["O", 0.4904, 0.6652, 0.6778], ["Nd", 0.2148, 0.6487, 0.8678], ["O", 0.9746, 0.1389, 0.9205], ["O", 0.6906, 0.8032, 0.7223], ["O", 0.861, 0.1601, 0.9629], ["O", 0.2747, 0.1474, 0.6362], ["O", 0.2997, 0.771, 0.9114], ["O", 0.011, 0.6858, 0.8533], ["O", 0.0086, 0.1729, 0.8399], ["O", 0.2171, 0.7099, 0.6735], ["O", 0.3836, 0.0336, 0.7475], ["O", 0.2604, 0.2743, 0.8306], ["Nd", 0.4388, 0.2162, 0.6717], ["O", 0.275, 0.5381, 0.9097], ["O", 0.3197, 0.1758, 0.9588], ["O", 0.7055, 0.8502, 0.961], ["O", 0.1738, 0.0778, 0.7401], ["O", 0.0093, 0.7467, 0.6268], ["O", 0.5291, 0.0133, 0.6405], ["O", 0.3951, 0.7774, 0.7343], ["O", 0.444, 0.7639, 0.8493], ["O", 0.2124, 0.6236, 0.7677], ["O", 0.2477, 0.8624, 0.8367], ["O", 0.9044, 0.637, 0.7175], ["O", 0.7964, 0.4111, 0.7437], ["Nd", 0.0759, 0.8003, 0.6752], ["Nd", 0.6637, 0.1533, 0.7508], ["O", 0.6281, 0.3088, 0.6377], ["O", 0.9035, 0.4252, 0.6946], ["O", 0.6754, 0.8328, 0.8268], ["O", 0.7102, 0.3585, 0.9595], ["O", 0.849, 0.5012, 0.9182], ["Nd", 0.7574, 0.2301, 0.6609], ["Nd", 0.1315, 0.4851, 0.6682], ["Nd", 0.669, 0.9843, 0.929], ["O", 0.6351, 0.793, 0.6351], ["O", 0.0524, 0.9236, 0.8352], ["O", 0.1967, 0.527, 0.7184], ["O", 0.1273, 0.2957, 0.9606], ["O", 0.1827, 0.2556, 0.8798], ["Nd", 0.8561, 0.6411, 0.7698], ["O", 0.3816, 0.3572, 0.697], ["O", 0.1419, 0.8329, 0.9618], ["O", 0.0604, 0.7512, 0.8008], ["P", 0.3497, 0.6766, 0.9263], ["P", 0.5022, 0.6604, 0.6458], ["P", 0.6759, 0.3573, 0.8247], ["O", 0.6328, 0.5876, 0.7648], ["O", 0.0016, 0.0323, 0.964], ["O", 0.8936, 0.8708, 0.7697], ["O", 0.5508, 0.9678, 0.7885]]}, "definitions": "The barrier for holes is the channel's valence edge less the insulator's, and that for electrons is the insulator's conduction edge less the channel's. By our own rule, the glass's valence edge passes over one filled level for every 20 anions, which in oxides usually puts it 0.2 to 0.7 eV under the highest, and with nitrogen can put it further. Its conduction edge passes over up to as many empty levels that are spread over fewer than ten atoms.", "run_times": ["r²SCAN and HSE06 on the channel's crystal in our DFT code (4 atoms): 11 s on 16 vCPUs (Intel Xeon).", "melt, quench and vibrations of the glass with PET-MAD, 6 runs (101 atoms): 1,680 to 4,231 s each on 4 vCPUs (AMD EPYC).", "r²SCAN relaxation of the glass in our DFT code, 6 runs (101 atoms): 338 to 724 s each on 16 vCPUs (Intel Xeon).", "levels of the glass in our DFT code, once with HSE06 and twice with dielectric-dependent PBE0, 6 runs (101 atoms): 313 to 523 s each on 16 vCPUs (Intel Xeon).", "melt and quench of the insulator on the channel with PET-MAD, 10 runs (278 atoms): 534 to 1,595 s each on 16 vCPUs (AMD EPYC, Intel Xeon).", "r²SCAN relaxation of the stack in our DFT code, 10 runs (368 atoms): 575 to 1,674 s each on 16 vCPUs (Intel Xeon)."]}